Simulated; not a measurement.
{"material": "amorphous Zr₆₈Ta₂₂Al₁₀ oxide", "family": "amorphous high-κ oxides", "design": {"base": "Zr", "second": "Al", "second_percent": 10, "third": "Ta", "third_percent": 22, "fourth": null, "fourth_percent": 0, "nitrogen": 0}, "nominal_atomic_percent": {"Al": 3.27, "O": 67.32, "Ta": 7.19, "Zr": 22.22}, "method": "The learned potential PET-MAD-S 1.6 cooled 6 melts of about 99 atoms (starting temperature 3400 to 3600 K) at 76 to 80 K/ps, with its pressure corrected to DFT's, to 45% of their starting temperature, and then to 300 K in a few ps. r²SCAN+rVV10 then relaxed each glass's atoms and volume at 0 K. Springs kept the hot anions from pairing. So fast a quench leaves more disorder than a real glass has, and the composition may really crystallise or unmix. VASP then calculated the cells in r²SCAN+rVV10 at one k-point, without spin. A cell counts as relaxed if no force is over 0.15 eV/Å. A learned potential proposes how the ions follow a strain or a field, and directions in which it slides are pinned. That can leave one cell's modulus a fifth too high. The moduli are Voigt's averages, an upper bound. Neighbours are counted within 1.32 times the cation's usual distance to its three nearest anions, and their means are over the cations. The mean bond length averages each kind of bond's median. The formation energy is from the elements' crystals and molecules, whose runs had their own cutoff and k-meshes, with no correction. The electrons' responses are plain r²SCAN's. The spectrum is of independent electrons on a finer mesh, with the empty bands raised by HSE06's shift. Tauc's line is fitted where α is 30,000 to 200,000 per cm, and no gap is given where it ends well below the cells' lowest transitions. The index is at 633 nm, from ε∞ in a finite field, with that spectrum's dispersion.", "check_against_measurements": {"summary": "Against measurements on dense films and bulk glasses of oxides and oxynitrides, this method's mean error, and its root-mean-square error in a change, were: density 1% low and 5% (45 cases); Young's modulus 18% low and 21% (29 cases); index 1% high and 3% (34 cases); dielectric constant κ 3% low and 37% (76 cases); Tauc gap 13% low and 23% (31 cases, and 1 with no value). Over amorphous materials of all sorts, they were 1% high and 2% for 50 bond lengths, and 1% high and 13% for 53 coordination numbers. No formation energy or thermal conductivity was compared.", "properties": {"density": {"bar": "met", "least_change_taken_as_resolved": "12%"}, "Young's modulus": {"bar": "missed, with an error in a change of 21% (23% among films), against a bar of 11% and 64% for predicting no change", "least_change_taken_as_resolved": "26%"}, "refractive index": {"bar": "missed, with an error in a change of 4.1% among films, against a bar of 3.5% and 19% for predicting no change", "least_change_taken_as_resolved": "7%"}, "dielectric constant κ": {"bar": "missed, with an error in a change of 37% (45% among films), against a bar of 15% and 90% for predicting no change", "least_change_taken_as_resolved": "57%"}, "Tauc gap": {"bar": "missed, with an error in a change of 23%, against a bar of 9% and 39% for predicting no change", "least_change_taken_as_resolved": "26%"}, "mean bond length": {"bar": "missed, with an error in a change of 2.7% among films, against a bar of 2% and 22% for predicting no change", "least_change_taken_as_resolved": "4%"}, "mean coordination number": {"bar": "missed, with an error in a change of 13% (15% among films), against a bar of 10% and 69% for predicting no change", "least_change_taken_as_resolved": "17%"}}}, "known_limit": "In the comparison with measurements, five of nine films with much La or Zr had a calculated κ of 1.6 to 1.8 times the measured one, though two of LaLuO₃ had a third too little. So a rise in κ that comes from adding either may not be real.", "density_g_per_cm3": {"mean": 6.113, "standard_error": 0.057, "cells": 6}, "youngs_modulus_gpa": {"mean": 136.192, "standard_error": 6.444, "cells": 5}, "refractive_index": {"mean": 2.162, "standard_error": 0.01, "cells": 4}, "static_dielectric_constant": {"mean": 21.071, "standard_error": 0.402, "cells": 4}, "tauc_gap_ev": {"mean": 4.876, "standard_error": 0.029, "cells": 4}, "mean_coordination": {"mean": 6.356, "standard_error": 0.074, "cells": 6}, "mean_bond_length_angstrom": {"mean": 2.082, "standard_error": 0.005, "cells": 6}, "formation_energy_ev_per_atom": {"mean": -3.472, "standard_error": 0.01, "cells": 6}, "reuss_lower_bound_on_youngs_modulus_gpa": 122.976, "neighbours": {"Al": {"O": {"number": 5.0, "median_distance_angstrom": 1.848}}, "O": {"Al": {"number": 0.238, "median_distance_angstrom": 1.848}, "Ta": {"number": 0.642, "median_distance_angstrom": 1.99}, "Zr": {"number": 2.202, "median_distance_angstrom": 2.135}}, "Ta": {"O": {"number": 5.977, "median_distance_angstrom": 1.99}}, "Zr": {"O": {"number": 6.674, "median_distance_angstrom": 2.135}}}, "spectrum": {"note": "Near and below the gap it includes the defect states that so fast a quench leaves.", "photon_energy_ev": [3.9, 4.4, 4.9, 5.4, 5.9, 6.4, 6.9, 7.4, 7.9], "epsilon_2": [0.0, 0.0, 0.058, 0.501, 1.785, 3.578, 4.968, 5.502, 5.657]}, "notes_on_the_results": {"remarks": ["Cell 6 gave no elastic constants. They came out unstable, which this method's noise can cause.", "HSE06's highest filled and lowest empty levels at Γ, which may be a defect's, lie 4.76, 4.82, 4.62, 4.80 eV apart in the cells. It puts the six levels on each side of the gap 1.11 eV further apart, on average, than r²SCAN does.", "Tauc's line is fitted to the cells' mean r²SCAN spectrum of independent electrons, raised by that much, where α is 30,000 to 200,000 cm⁻¹. α first reaches 10,000 cm⁻¹ at 5.05 eV and 100,000 cm⁻¹ at 5.65 eV.", "The cells' own indices are 2.145, 2.182, 2.178, 2.144, and those cells' mean density is 6.086 g/cm³."]}, "run_times": ["melt and quench on the learned potential PET-MAD-S 1.6 (with VASP's single points, to correct its pressure), 6 runs (98 to 104 atoms): 6,258 to 6,857 s each on 4 vCPUs (AMD EPYC).", "r²SCAN+rVV10 relaxation in VASP, 6 runs (98 to 104 atoms): 348 to 903 s each on 16 vCPUs (AMD EPYC, Intel Xeon).", "r²SCAN response to a field in VASP, 4 runs (98 atoms): 909 to 2,154 s each on 16 vCPUs (AMD EPYC, Intel Xeon).", "r²SCAN+rVV10 force constants in VASP, 4 runs (98 atoms): 414 to 768 s each on 16 vCPUs (AMD EPYC).", "r²SCAN+rVV10 elastic constants in VASP, 5 runs (98 to 104 atoms): 974 to 1,705 s each on 16 vCPUs (AMD EPYC, Intel Xeon).", "HSE06 levels in VASP, 4 runs (98 atoms): 174 to 329 s each on 16 vCPUs (AMD EPYC, Intel Xeon).", "r²SCAN optical spectrum in VASP, 4 runs (98 atoms): 671 to 887 s each on 16 vCPUs (AMD EPYC, Intel Xeon).", "r²SCAN+rVV10 elastic constants in VASP, with no result: 906 s on 16 vCPUs (AMD EPYC)."]}